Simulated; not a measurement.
{"formula": "YNi4In8", "space_group": "I4/mmm", "property": "relaxed structure and formation energy", "method": {"name": "r²SCAN", "program": "dft", "known_error": "On alloys and other crystals with few anions or none in our tests, it missed measured formation enthalpies by 0.05 eV per atom and volumes by 1.5% on average. Its competing phases and elements may have used any of our builds. Put on one zero, their energies agreed within 0.13 meV per atom in nine of ten, but about one magnetic run in fifty ended in another state."}, "notes": ["A learned potential took the relaxation's first steps, and DFT finished it. No distortion of lower symmetry was looked for, except any that an order of spins or orbitals brings, so the crystal may be unstable against one.", "The hull is built from a list of measured and predicted phases of these elements, in the same method. Most of those were relaxed by a learned potential and then loosely by DFT, which in a few left the potential's cell as it was.", "In our tests the cohesive energies of 22 transition metals missed by 0.4 eV per atom on average, and a compound carries its elements' errors in proportion.", "The states at the Fermi level are averaged over about 0.1 eV.", "A label such as In1 counts that element's sites, in the structure's order.", "The formation energy is relative to hcp Y (ferromagnetic in r²SCAN, unlike the real metal; the moments lower that metal by about 40 meV per Y atom), ferromagnetic fcc Ni and tetragonal In.", "Our list of phases has no other structure of this formula, so none was compared."], "structure": {"cell": {"a": 9.275, "c": 5.597}, "sites": [["Y", "2a", 0, 0, 0], ["Ni", "8f", 0.25, 0.25, 0.25], ["In", "8i", 0.3328, 0, 0], ["In", "8j", 0.2781, 0.5, 0]], "relaxed_in": "r²SCAN", "before_relaxation": {"source": "a guess, made by putting other elements into a known structure and scaling its cell", "space_group": "I4/mmm", "cell": {"a": 9.407, "c": 5.675}, "sites": [["Y", "2a", 0, 0, 0], ["Ni", "8f", 0.25, 0.25, 0.25], ["In", "8i", 0.343, 0, 0], ["In", "8j", 0.2784, 0.5, 0]]}}, "values": {"formation_energy_eV_per_atom": -0.212, "energy_above_hull_meV_per_atom": 106, "cohesive_energy_eV_per_atom": 3.44, "band_gap_eV": 0.0, "states_at_fermi_level_per_eV_per_atom": 0.38, "unenhanced_sommerfeld_coefficient_mJ_per_K2_per_mol_of_atoms": 0.89, "density_g_per_cm3": 8.57, "volume_Å3_per_atom": 18.52, "magnetic_order": "none", "dimensions_of_bonding": 3, "is_polar": false, "nearest_neighbours_Å": {"Ni–In": 2.72, "Y–In": 3.09}, "neighbours": {"Y": "12 In (4 at 3.09 and 8 at 3.47 Å) and 8 Ni at 3.57 Å", "Ni": "8 In (4 at 2.72 and 4 at 2.82 Å), 2 Ni at 2.80 Å and 2 Y at 3.57 Å [icosahedron]", "In1": "4 Ni at 2.82 Å, 9 In (5 at 2.98 to 3.10 and 4 at 3.56 Å) and 1 Y at 3.09 Å", "In2": "4 Ni at 2.72 Å, 6 In (2 at 2.91, 2 at 2.98 and 2 at 3.01 Å) and 2 Y at 3.47 Å [distorted icosahedron]"}, "lowest_mixture_of_other_formulas": [{"formula": "Ni2In3", "space_group": "P-3m1", "share_of_atoms": 0.513, "formation_energy_eV_per_atom": -0.223, "structure_is_from": "the Materials Project"}, {"formula": "YNi4In6", "space_group": "I-42m", "share_of_atoms": 0.282, "formation_energy_eV_per_atom": -0.34, "structure_is_from": "Alexandria"}, {"formula": "YIn3", "space_group": "Pm-3m", "share_of_atoms": 0.205, "formation_energy_eV_per_atom": -0.528, "structure_is_from": "the Materials Project"}], "energy_above_that_mixture_meV_per_atom": 106}, "notes_on_the_results": {"notes": ["No lower state came from starting with parallel or opposed spins."]}, "run_times": {"relaxation_and_ground_state": ["The learned potential PET-OMat, first guess at the structure, which DFT may not use (13 atoms): 10 s on 4 vCPUs (AMD EPYC).", "r²SCAN single point, 7 runs (13 atoms): from 15 s (45 k-points, spin-polarised) to 36 s (160 k-points, spin-polarised, light settings) on 4 vCPUs (Intel Xeon), summing to 2.8 min.", "r²SCAN single point, 5 runs (spin-polarised, light settings): from 8 s (13 atoms, 160 k-points) to 52 s (26 atoms, 96 k-points) on 16 vCPUs, summing to 2.3 min.", "r²SCAN relaxation (13 atoms, 160 k-points, 5 steps): 14 s on 16 vCPUs (Intel Xeon).", "r²SCAN single point with band energies (13 atoms, 180 k-points, bands at 94 k-points): 17 s on 16 vCPUs (Intel Xeon).", "Together these used 57 vCPU-minutes."]}}